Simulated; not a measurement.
{"formula": "KMgCrSe3", "space_group": "P2_1/m", "property": "orbital make-up of the electronic states", "method": {"name": "r²SCAN+rVV10, with Löwdin's projections of the states", "program": "our DFT code", "known_error": "In our tests on 61 crystals, our DFT code and VASP agreed within 0.05 eV on a centre and 1 point on a share nine times in ten, but another choice of orbitals often changes a share by 10 to 60% of itself, and typically moves a centre by 0.1 eV, or by 0.3 for an early metal's d and 0.7 for a metal's p."}, "notes": ["Our DFT code projects the states on free atoms' orbitals, made orthogonal by Löwdin's method, and our own script averages over energy, so counts and shares are approximate.", "A shell's centre is the mean energy of the middle 80% of its filled states, over all its element's atoms, and its marks are the means around their 10% and 90% points. Its count includes its share of the bonds, so a formally empty shell has one too.", "Energies are from the valence-band top, and states are counted down to −17 eV. A shell may have gaps between its marks, so its centre is a mean and needn't be a level. Weight in a distant band can pull a mark far out, and the centre too.", "The shares of the highest filled and the lowest empty state are means over any states that are degenerate with them. Those within 0.3 eV can differ, since a flatter band nearby can outweigh that state.", "The rest of the states lies in shells that aren't named, such as most elements' outer s, or in no orbital, as between the atoms. Most metals' empty p shells aren't projected on, so their neighbours' counts and shares take in part of that weight.", "These states are calculated without spin–orbit coupling, which would split Se 4p.", "The remaining notes are on the crystal's structure and ground state.", "Without a U, the gap in r²SCAN+rVV10 of a compound with moments on an open d shell can be several times too narrow.", "r²SCAN+rVV10 can choose the wrong magnetic order, or give one to a crystal that really has none."], "caution": "The crystal's structure or ground state is in some doubt; see the notes after the results.", "structure": {"cell": {"a": 8.319, "b": 3.934, "c": 9.768, "beta": 110.43}, "sites": [["K", "2e", 0.2307, 0.25, 0.2472], ["Mg", "2e", 0.0913, 0.25, 0.6211], ["Cr", "2e", 0.669, 0.25, 0.1317], ["Se", "2e", 0.1258, 0.25, 0.8819], ["Se", "2e", 0.5271, 0.25, 0.8626], ["Se", "2e", 0.7657, 0.25, 0.4491]], "relaxed_in": "r²SCAN+rVV10", "starting_structure": "a calculated one from the Open Quantum Materials Database"}, "values": {"filled_shells": {"K 3p": {"electrons_per_atom": 6.0, "centre_eV": -13.95, "lower_mark_eV": -14.1, "upper_mark_eV": -13.7}, "Cr 3d": {"electrons_per_atom": 4.7, "centre_eV": -2.05, "lower_mark_eV": -4.1, "upper_mark_eV": -0.9}, "Se 4p": {"electrons_per_atom": 5.0, "centre_eV": -2.5, "lower_mark_eV": -4.2, "upper_mark_eV": -1.0}}, "shares_within_0.3_eV_of_the_valence_band_top_percent": {"Se 4p": 86, "Cr 3d": 9, "the rest": 5}, "shares_within_0.3_eV_of_the_conduction_band_bottom_percent": {"Cr 3d": 48, "Se 4p": 38, "the rest": 14}, "shares_of_the_highest_filled_state_percent": {"Se 4p": 93, "Cr 3d": 4, "the rest": 3}, "shares_of_the_lowest_empty_state_percent": {"Cr 3d": 50, "Se 4p": 32, "the rest": 19}, "other_spins_edge_below_the_valence_band_top_eV": 0.22, "other_spins_edge_above_the_conduction_band_bottom_eV": 1.13, "top_and_bottom_have_opposite_spins": false}, "ground_state": {"method": "r²SCAN+rVV10", "program": "our DFT code", "energy_above_hull_meV_per_atom": 78, "magnetic_order": "ferromagnetic", "kind_of_order_is_decided_in_this_method": false}, "notes_on_the_results": {"notes": ["The highest energy at which K 3p holds most of the states is −13.79 eV, and the next band begins 0.15 eV above that.", "The remaining notes are on the crystal's structure and ground state.", "The magnetic order is undecided, since the lowest states are too close to rank with confidence.", "The gap depends on the order: in r²SCAN+rVV10 and on the same k-points, another state, with opposed spins and no net moment, has a gap that is 0.26 eV wider."]}, "run_times": {"this_property": ["Our DFT code, r²SCAN+rVV10 single point with density of states (12 atoms, 128 k-points, 588-point k-mesh for the density of states, spin-polarised): 1.9 min on 16 vCPUs (Intel Xeon)."]}}